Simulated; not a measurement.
{"film": "amorphous Ga–Zn oxide (Ga:Zn = 1:2)", "defect": "one added H", "method": "Plane-wave PAW DFT in VASP 6.6.1, with the potentials In_d, Ga_d_GW, Zn, O and H, at 450 eV, in a periodic amorphous cell of about 72 metal atoms, made self-consistent at the one k-point (¼, ¼, ¼). Each run begins with a rough one in PBEsol, which in a charged cell gives a BRMIX warning, as it starts from neutral atoms. Every run is a single point at a structure that r²SCAN relaxed in our DFT code, in a cell that a learned potential had quenched. A defect's structure is a minimum from a search about one site. It needn't be the lowest there, nor its charge the stable one. The cell has one defect for about 100 O, and a uniform background cancels any charge. Its O are matched to the perfect film's by the least movement, which also names any vacant site, and a distance from the defect is from the nearest of that site and its H. r²SCAN and LAK are meta-GGAs, and HSE06 is a screened hybrid. A shift is a core electron's binding energy, as XPS sees it, less its element's mean in the perfect cell. An initial-state shift has no hole, and is that of the depth of r²SCAN's 1s level, for the metals too. A shift with the hole comes from the cost in total energy of taking an electron from one atom's O 1s, In 3d, Ga 2p or Zn 2p shell and out of the cell, while the valence electrons relax, without spin, and the atoms and the other core electrons are held. That cost less the 1s level's depth is set against its mean over eight O, or two atoms of that metal, drawn at random from the perfect cell, and the difference is added to the initial-state shift. A defect's cell is aligned with the perfect one on the levels of the half of the atoms that lie furthest from the defect. The atoms described are any hydroxyl's O, the nearest metal to any H on metal and, where electrons are trapped, the nearby metal or pair of metals whose spheres gain most s electrons in r²SCAN. Beside an H, those must also match the metals that hold the electrons in our DFT code. If that leaves no O or no metal, the most changed one is added, which is that within 4 Å whose 1s level the defect moves most, up or down. In, Ga and Zn count as bonded to O within 2.65, 2.35 and 2.5 Å, and to H within 2.45, 2.2 and 2.25, and H to O within 1.3.", "film's_making": "The film is modelled by 7 cubic, periodic and stoichiometric cells of 156 atoms, with no surface and no hydrogen of their own. A learned potential cooled each from a melt, at 30 K/ps from 1,900 to 700 K, at no pressure. Most compositions were cooled more slowly, but those like this one then tend to crystallise. 1 more of this film's cells was dropped for beginning to crystallise. r²SCAN relaxed the cells to zero pressure, though a cube keeps a shear stress of about 1 GPa, and aged them: it put a vacancy (neutral, and +2) or a proton at each O, or a hydride beside each metal atom, relaxed, undid that and relaxed again, and kept any form that was over 0.04 eV lower with no O–O or metal–metal bond. A wider search can still find lower ones. A sputtered or ALD film isn't made so, and its structure may differ.", "known_errors": "An initial-state shift can have the wrong sign beside a defect: in our first 450 or so defects, r²SCAN's hole added 0.4 to 1.0 eV at a hydroxyl, and took 0.3 to 1.0 eV from a metal with trapped electrons, 0.2 ± 0.1 from a hydride's metal and 0.1 ± 0.2 from an O beside a vacancy. Beside a charged defect that was alone, with no free carriers, the shifts would be roughly 0.2 eV higher for each positive charge and lower for each negative one, which can be 100% of them, and that isn't added. The few drawn atoms leave the zero of the shifts with a hole unsure by about 0.04 eV, or 8% of a shift of 0.5 eV. In five defects' cells, a cutoff of 600 eV or four k-points moved r²SCAN's shifts by at most 0.01 eV, or 2% of their mean size. Between gases, such shifts were within about 5% of those of PySCF with all electrons, though each metal had only two or three gases. No larger cell was tried, and no second code has repeated a film.", "lab_check": "Against hydroxyls' measured O 1s shifts in eight crystalline hydroxides and oxyhydroxides, r²SCAN's were 14% (0.16 eV) off on average, mostly too small, which passes our bar of 25%. LAK's and HSE06's were 12% off. In amorphous InGaZnO₄, ZnGa₂O₄ and ZnAl₂O₄, seven separations of O 1s from a metal's line, less the same in that metal's own oxide, were 92% (0.23 eV) off in r²SCAN, which misses that bar, though the sources themselves scatter by 0.1 to 0.3 eV. The shifts of metal–metal bonds in GaSe and InSe had the right sign and were 33% too small, but are too few for a test. No shift at a vacancy or a hydride was checked.", "series": "XPS shifts: added H atoms in amorphous Ga–Zn oxide (Ga:Zn = 1:2)", "cell": {"name": "cell 6, site 126", "atoms_with_no_defect": "Ga24 Zn48 O84", "side_Å": 12.54, "film's_density_g/cm³": 5.14}, "charge": "−1", "hydrogen_is": "H on metal", "atoms_within_4_Å_of_the_defect_or_described_below,_by_their_numbers_in_this_cell,_xyz_in_Å": "H 156: 0.00 0.00 0.00; Zn 68: 0.01 -0.98 1.27; Zn 59: 1.28 0.69 -0.71; O 120: -1.36 1.35 -1.89; O 126: 0.93 2.61 -0.58; O 81: -1.72 -1.86 1.48; O 111: 1.92 -0.31 -2.25; Ga 2: -2.81 0.62 -0.99; O 133: 1.54 -1.98 1.76; O 109: -2.82 0.93 0.81; O 84: 0.11 0.04 3.08; O 113: 0.29 -2.95 -1.69; O 149: -2.94 -1.24 -1.31; Zn 31: -1.52 -2.28 -2.24; Zn 62: -0.83 3.17 -1.39; Ga 6: 1.06 -1.75 -2.92; Zn 63: 0.36 3.32 1.29; O 101: 3.23 1.49 -0.52; Zn 52: -3.03 -0.50 2.10; Zn 57: 1.92 0.73 3.11; Zn 30: -0.95 0.66 -3.61; O 116: 1.94 2.50 2.16; O 89: -0.61 -1.24 -3.68; Zn 25: -2.52 2.77 1.41", "about_this_form": ["This form came from a search for H on metal, which usually isn't the lowest at this charge: in r²SCAN a hydroxyl beside a metal–metal bond is often lower.", "The film doesn't go back once this defect is undone, so its changes include a lasting rearrangement."], "atoms": [{"line": "O 1s of atom 133", "is": "the most changed O within 4 Å", "neighbours_(and_how_many_O_each_metal_has)": "Zn at 1.89 Å (3 O), Zn at 1.95 Å (5 O), Zn at 1.98 Å (5 O)", "from_the_defect_Å": 3.06, "in_the_perfect_film": "Zn at 1.87 Å (4 O), Zn at 1.92 Å (4 O), Zn at 2.03 Å (5 O), Zn at 2.32 Å (5 O)", "moved_from_there_Å": 1.48, "initial-state_shift_in_r²SCAN_eV": -0.73, "of_which_the_change_from_the_perfect_film_eV": -0.64, "shift_with_the_hole_eV": {"r²SCAN": -1.0, "LAK": -1.01, "HSE06": -1.06}}, {"line": "Zn 2p of atom 68", "is": "the nearest metal to an H on metal", "neighbours": "O at 1.89, 1.95 and 2.09 Å; H at 1.61 Å; nearest metal Zn at 2.89 Å", "from_the_defect_Å": 1.61, "in_the_perfect_film": "O at 1.87, 1.89, 2.07 and 2.20 Å; nearest metal Zn at 2.77 Å", "moved_from_there_Å": 0.44, "initial-state_shift_in_r²SCAN_eV": 0.38, "of_which_the_change_from_the_perfect_film_eV": -0.1, "shift_with_the_hole_eV": {"r²SCAN": -0.02, "LAK": -0.08, "HSE06": -0.06}}], "other_atoms_within_4_Å": {"columns": "the atom (and its neighbours), its distance from the defect in Å, its initial-state shift in r²SCAN, and the change in that from the perfect film, in eV", "rows": ["Zn 59 (3 O and 1 H, was 4 O) 1.62 0.70 0.73", "O 120 (GaZn2) 2.69 -0.30 0.12", "O 126 (GaZn3) 2.83 -0.47 -0.06", "O 81 (Zn4) 2.93 -0.10 0.20", "O 111 (GaZn2) 2.97 0.06 0.14", "Ga 2 (4 O) 3.05 -0.40 0.15", "O 109 (GaZn2) 3.08 -0.49 0.13", "O 84 (GaZn3) 3.09 0.46 0.11", "O 113 (GaZn3, was GaZn2) 3.41 0.34 0.18", "O 149 (GaZn3) 3.45 0.35 0.06", "Zn 31 (4 O) 3.54 0.38 0.06", "Zn 62 (4 O) 3.56 -0.57 -0.01", "Ga 6 (4 O) 3.57 0.26 0.17", "Zn 63 (5 O) 3.58 -0.67 -0.15", "O 101 (GaZn3) 3.60 0.02 0.23", "Zn 52 (4 O) 3.72 -0.16 0.26", "Zn 57 (4 O, was 5 O) 3.73 0.21 0.23", "Zn 30 (4 O) 3.79 0.19 0.09", "O 116 (Zn4) 3.83 -0.45 -0.01", "O 89 (GaZn3) 3.93 0.35 0.10", "Zn 25 (5 O) 4.00 -0.41 0.06"]}, "initial-state_shifts_in_r²SCAN_of_the_cell's_84_O": {"mean_change_from_the_perfect_film_of_the_12_within_4_Å_eV": 0.05, "greatest_eV": {"here": 0.75, "at_the_same_sites_in_the_perfect_film": 0.89}, "number_over_+0.8_eV": {"here": 0, "at_the_same_sites_in_the_perfect_film": 1}}, "rough_addition_to_the_shifts_beside_the_defect_if_it_were_alone,_with_no_background_or_free_carriers,_as_a_point_charge_in_the_film's_calculated_static_permittivity_eV": -0.25, "mean_seconds_for_one_hole_on_16_vCPUs,_with_the_last_two_starting_from_r²SCAN's_orbitals": {"the start in PBEsol": 181, "r²SCAN": 251, "LAK": 254, "HSE06": 2274}, "run_times": ["r²SCAN ground state, with core levels and field gradients, in VASP, 2 runs (156 to 157 atoms): 464 to 522 s each on 16 vCPUs (AMD EPYC, Intel Xeon).", "single points with a core hole in r²SCAN, then LAK, then HSE06, in VASP, 2 runs (157 atoms): 2,920 to 3,004 s each on 16 vCPUs (AMD EPYC).", "LAK ground state, with core levels and field gradients, in VASP (157 atoms): 534 s on 16 vCPUs (Intel Xeon).", "HSE06 ground state, with core levels and field gradients, in VASP (157 atoms): 2,453 s on 16 vCPUs (Intel Xeon)."]}